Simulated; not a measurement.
{"formula": "Bi2S3", "space_group": "Pnma", "property": "relaxed structure and ground state", "method": {"name": "rVV10", "program": "VASP 6.6.1", "in_general": "The crystal is relaxed with density functional theory in VASP, a plane-wave PAW code, using rVV10, a nonlocal van der Waals functional, with spin. DFT starts from a learned potential's guess (PET-MAD or PET-OMat) where that lies near the starting structure, and from the starting structure too where the guess goes far. A few collinear magnetic orders are tried wherever a moment survives, and the relaxation keeps the starting symmetry unless such an order lowers it. All this is at 0 K, for perfectly ordered crystals, without zero-point energy, spin–orbit coupling or a Hubbard U. VASP gives the energies, forces and stresses, and our own optimiser moves the atoms and the cell, with the stress corrected for the finite cutoff.", "caveats": ["Spin–orbit coupling, which is left out, may narrow or close this gap. In our tests on 266 insulators with bismuth, pooled over methods from PBE and r²SCAN to hybrids and G₀W₀, it took 0.45 eV off the gap in the median, and up to 1.7."]}, "structure": {"cell": {"a": 11.423, "b": 4.06, "c": 11.224}, "sites": [["Bi", "4c", 0.0093, 0.25, 0.1737], ["Bi", "4c", 0.3376, 0.25, 0.9661], ["S", "4c", 0.0509, 0.25, 0.6299], ["S", "4c", 0.2168, 0.25, 0.3058], ["S", "4c", 0.3784, 0.25, 0.5572]], "relaxed_in": "rVV10", "starting_structure": "a measured one from the Crystallography Open Database", "before_relaxation": {"space_group": "Pnma", "cell": {"a": 11.354, "b": 3.991, "c": 11.188}, "sites": [["Bi", "4c", 0.0167, 0.25, 0.1744], ["Bi", "4c", 0.3408, 0.25, 0.9659], ["S", "4c", 0.0492, 0.25, 0.6287], ["S", "4c", 0.2171, 0.25, 0.308], ["S", "4c", 0.3752, 0.25, 0.5575]]}}, "values": {"volume_Å3_per_atom": 26.03, "density_g_per_cm3": 6.56, "formation_energy_eV_per_atom": -0.42, "band_gap_eV": 1.2, "least_direct_gap_eV": 1.25, "magnetic_order": "none"}, "measured": ["Measured at an unlisted temperature: a = 11.354 Å, b = 3.991 Å and c = 11.188 Å (Kyono and Kimata, American Mineralogist 89, 932, 2004; COD 9003474). The relaxed volume is 2.7% larger. In the measured cell, the relaxed fractional coordinates put every atom within 0.09 Å of its measured place."], "notes_on_the_results": {"notes": ["Relaxed Bi₂S₃: space group Pnma, 20 atoms in the primitive cell, 26.03 Å³ per atom, 6.56 g/cm³", "Neighbours: Bi1 has 7 S at 2.73 to 3.35 Å. Bi2 has 7 S at 2.66 to 3.35 Å. S1 has 5 Bi (1 at 2.66, 2 at 3.02 and 2 at 3.07 Å). S2 has 4 Bi (2 at 2.78, 1 at 2.80 and 1 at 3.35 Å). S3 has 5 Bi (2 at 2.73, 1 at 2.99 and 2 at 3.35 Å).", "The strongest bonds, judged by their lengths, form layers, and the shortest contact between those is Bi–S at 3.35 Å.", "Formation energy: −0.420 eV per atom, from rhombohedral Bi (space group R-3m) and orthorhombic S₈ (space group Fddd).", "Magnetism: no moments survive from a start with parallel spins.", "Band gap (rVV10): 1.20 eV, indirect, from a point near k = (0.33, 0, 0) to Γ. At their nearest, the two edges' k-points lie 0.18 Å⁻¹ apart. The least direct gap is 1.25 eV, at a point near k = (0, 0, 0.17). Spin–orbit coupling, which is left out, may narrow or close this gap. In our tests on 266 insulators with bismuth, pooled over methods from PBE and r²SCAN to hybrids and G₀W₀, it took 0.45 eV off the gap in the median, and up to 1.7. Here k is in the reciprocal axes of the conventional cell."]}, "run_times": {"this_calculation": ["VASP, rVV10 single point (20 atoms, 12 k-points, spin-polarised, light settings): 2.2 min on 32 vCPUs (AMD EPYC).", "The learned potential PET-OMat, finite-difference Hessian to precondition DFT's relaxation, 2 runs (20 atoms): 8 to 9 s each on 4 vCPUs.", "VASP, rVV10 relaxation, 2 runs (20 atoms): 5.6 min (40 k-points, 3 steps) and 5.7 min (12 k-points, 6 steps) on 32 vCPUs (AMD EPYC).", "VASP, rVV10 single point with band energies (20 atoms, 20 k-points, bands at 114 k-points): 6.8 min on 32 vCPUs (AMD EPYC).", "Together these used 11 vCPU-hours."]}}